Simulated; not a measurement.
{"series": "Loss of X from TiFX3 as a radical, in the gas", "what_changes": "the ligand X", "about": "These values are gathered from the members' own records, and the series may have further members that aren't given here. A pair of members is compared in the methods that have both. The methods disagree on it if two put it in opposite orders, each by more than any stated margin, and it's otherwise too close to tell if one is within that margin. Signs are counted likewise. A percentage is null where the mean size is within the margin. Agreement between methods doesn't show that they're right.", "quantities": [{"quantity": "the reaction's enthalpy at 298 K, in kJ/mol", "methods_and_checks": ["Single points, in Gaussian bases, on PBE0-D3(BJ) structures, with shared vibrational and spin–orbit terms. CCSD(T) is in a triple-zeta basis, with MP2's correction to quadruple zeta. A member may never have been made. The check that follows covers only the members that are marked as within it. On 30 measured transition metals' bond enthalpies (nearly all to F, Cl or methyl, and none of them to Zr or Hf), ωB97M-V is off by a mean of 18 kJ/mol (4.8%), and passes the marks that were set beforehand."], "members": [{"member": "TiFCl3 (X = Cl)", "note": "It's within the check.", "ωB97M-V": 357.7, "PBE0-D3(BJ)": 373.4, "r²SCAN-D4": 409.8, "ωB97M(2)": 378.5, "CCSD(T)": 374.9}, {"member": "TiF(NMe2)3 (X = NMe2, dimethylamido)", "note": "ωB97M-V's reaction energy is 33 kJ/mol below CCSD(T)'s 354 (both electronic), so the main value is unsure.", "ωB97M-V": 310.3, "PBE0-D3(BJ)": 309.8, "r²SCAN-D4": 321.5, "ωB97M(2)": 335.7, "CCSD(T)": 342.9}, {"member": "TiF(OH)3 (X = OH, hydroxo)", "ωB97M-V": 427.2, "PBE0-D3(BJ)": 430.0, "r²SCAN-D4": 458.4, "ωB97M(2)": 440.8, "CCSD(T)": 441.9}, {"member": "TiF(OMe)3 (X = OMe, methoxo)", "note": "ωB97M-V's reaction energy is 27 kJ/mol below CCSD(T)'s 418 (both electronic), so the main value is unsure.", "ωB97M-V": 376.4, "PBE0-D3(BJ)": 376.7, "r²SCAN-D4": 399.9, "ωB97M(2)": 397.3, "CCSD(T)": 403.7}], "agreement": {"margin": 4.0, "all methods": {"on_each_member's_sign": {"agree": 4, "disagree": 0}, "on_each_pair's_order": {"agree": 5, "disagree": 1}}, "PBE0-D3(BJ) against ωB97M-V": {"on_each_member's_sign": {"agree": 4, "disagree": 0}, "on_each_pair's_order": {"agree": 5, "disagree": 0, "too_close_to_tell": 1}, "mean_difference": 4.58, "mean_absolute_difference_as_percent_of_the_mean_size": 1.3, "mean_absolute_difference_in_changes_between_members_as_percent_of_their_mean_size": 13.8}, "r²SCAN-D4 against ωB97M-V": {"on_each_member's_sign": {"agree": 4, "disagree": 0}, "on_each_pair's_order": {"agree": 5, "disagree": 1}, "mean_difference": 29.5, "mean_absolute_difference_as_percent_of_the_mean_size": 8.0, "mean_absolute_difference_in_changes_between_members_as_percent_of_their_mean_size": 35.3}, "ωB97M(2) against ωB97M-V": {"on_each_member's_sign": {"agree": 4, "disagree": 0}, "on_each_pair's_order": {"agree": 6, "disagree": 0}, "mean_difference": 20.2, "mean_absolute_difference_as_percent_of_the_mean_size": 5.5, "mean_absolute_difference_in_changes_between_members_as_percent_of_their_mean_size": 9.6}, "CCSD(T) against ωB97M-V": {"on_each_member's_sign": {"agree": 4, "disagree": 0}, "on_each_pair's_order": {"agree": 6, "disagree": 0}, "mean_difference": 22.9, "mean_absolute_difference_as_percent_of_the_mean_size": 6.2, "mean_absolute_difference_in_changes_between_members_as_percent_of_their_mean_size": 17.3}}}, {"quantity": "the length of the bond that breaks, in Å", "methods_and_checks": ["Relaxed in PBE0-D3(BJ), in the DFT code. On 33 measured gas-phase bond lengths, PBE0-D3(BJ) is off by a mean of 0.009 Å (0.5%), and passes the marks that were set beforehand."], "members": [{"member": "TiFCl3 (X = Cl)", "PBE0-D3(BJ)": 2.167}, {"member": "TiF(NMe2)3 (X = NMe2, dimethylamido)", "PBE0-D3(BJ)": 1.882}, {"member": "TiF(OH)3 (X = OH, hydroxo)", "PBE0-D3(BJ)": 1.79}, {"member": "TiF(OMe)3 (X = OMe, methoxo)", "PBE0-D3(BJ)": 1.776}]}]}